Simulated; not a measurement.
{"material": "amorphous SiO₂/largely crystalline HfO₂ with an oxide layer of 75% Ce and 25% Ga", "family": "dipole layers between amorphous silica and largely crystalline hafnia", "design": {"dopant": "Ce", "codopant": "Ga", "share": 25}, "added_cations_1e14_per_cm2": {"Ce": 5.44, "Ga": 1.81}, "method": "Learned potentials made this structure. NEP89 quenched the two films, and PET-MAD relaxed them, and then, with every mass set to 25 u, melted the middle of the stack at 5000 K, held it at 3200 K for 4.5 ps, cooled it to 1400 K in 9 ps and then to 100 K, and relaxed it. r²SCAN at 500 eV (PAW, Γ point, dipole correction) then relaxed it for up to 12 steps, towards 0.12 eV/Å. Atoms tagged 0 stayed where the potentials put them, and those tagged 2 moved as one body. The undoped stacks' and crystalline oxides' values were calculated beforehand in the DFT code, with the same PAW files. A threshold shift is the vacuum step of a blank, which is the same stack with a layer of HfO₂, less this stack's.", "check_against_measurements": "This method missed its check: for six elements, differences between mean shifts were 0.32 V off, where 0.25 was allowed and predicting no change gives 0.44. That supports a large change's direction, and not its size. The other quantities are unchecked. No measured shift was compared for Ce. No measured shift was compared for Ga.", "limits": "There is no silicon channel, gate metal or fixed charge, and the layer was put at the interface by hand. The potentials have no explicit long-range electrostatics. PET-MAD's energies favour large dipoles more than r²SCAN's do, so it probably exaggerates differences between layers. The slab's free faces can set its gap. The melt's height is fixed by an assumed volume for each oxide, which the added thickness mostly repeats.", "note": "This is one small glass. Its step scatters from glass to glass by 0.6 to 1.2 V, depending on the layer, so only the mean of many is a prediction. A state's shares are as the DFT code divides it among the atoms, and another division would give other shares.", "zero_of_the_shifts": "The blank only adds HfO₂ to HfO₂, which should shift nothing, yet its vacuum step lies 0.26 ± 0.05 V from that of the stack with no layer, for an unknown cause. So the zero of these shifts is unsure by about that much, and those from the blank were mostly more negative than the measured ones.", "threshold_shift_of_all_cells_V": {"mean": -0.463, "standard_error": 0.065, "cells": 123, "mean_from_the_stack_with_no_layer": -0.201}, "r2SCAN": {"vacuum_step_hafnia_less_silica_eV": -1.051, "slab_gap_eV": 0.972, "highest_filled_state_shares": {"O": 0.95, "Si": 0.0, "Hf": 0.04, "Ce": 0.0, "Ga": 0.0}, "lowest_empty_state_shares": {"O": 0.02, "Si": 0.0, "Hf": 0.0, "Ce": 0.97, "Ga": 0.0}, "threshold_shift_V": -0.773, "largest_force_left_eV_per_angstrom": 0.119, "dopants": {"Ce": {"effective_coordination_number": 4.93, "oxygen_bond_angstrom": 2.195, "share_of_its_oxygens_on_Si": 0.41, "share_of_its_oxygens_on_Hf": 0.52}, "Ga": {"effective_coordination_number": 3.93, "oxygen_bond_angstrom": 1.876, "share_of_its_oxygens_on_Si": 0.43, "share_of_its_oxygens_on_Hf": 0.43}}, "Si_O_Si_bridges": 40, "oxygens_on_one_Si": 16, "O_O_bonds": 0}, "structure_from_the_learned_potentials": {"cell_angstrom": [10.5, 10.5, 29.0], "elements": "O Si O O O O O O Si Si O O O Si O O O Si O O Si O O O Si Si O Si Si Si Si O O O O O O Si Si O Si O Si O O O O O Si Si O O O Si O O O Si O O Si O Si O O Si Si O O O O O Hf O O O Hf O O O O O O O O O Hf O Hf O O O O O O O Hf O O O O O Hf O Hf O O O Hf O Hf Hf Hf O O O Hf O Hf Hf O O O Hf Hf O Hf O Hf O O Hf O O O Hf O Hf Hf Hf O Hf O O Ce Ce O Ce O O O O Ce O Ga O O O O O O O O Ce Ga O Ce", "tags": "11000011000111110101000110110001100010001001010111000100100101010110100021211122221122221212212211122111121222221212111121122122212211111212211111111111111111111111111", "positions_angstrom": [[9.408, 4.954, 12.4], [0.792, 1.173, 9.222], [7.84, 9.416, 5.558], [8.157, 5.403, 7.347], [1.144, 0.239, 5.804], [3.814, 4.537, 5.545], [4.183, 10.247, 9.466], [6.592, 0.896, 9.663], [5.002, 1.686, 6.08], [2.759, 5.348, 6.508], [5.724, 2.92, 5.334], [8.088, 6.036, 16.43], [5.56, 5.546, 15.444], [2.66, 9.456, 13.302], [6.983, 4.518, 11.437], [2.331, 5.304, 15.981], [7.448, 3.324, 8.855], [8.387, 5.3, 11.212], [1.737, 1.59, 7.926], [0.369, 6.091, 14.28], [8.158, 5.497, 5.719], [0.932, 2.723, 5.606], [3.029, 6.828, 5.926], [9.097, 4.997, 9.779], [0.267, 5.842, 12.702], [9.995, 9.21, 8.61], [3.175, 9.21, 11.717], [3.076, 10.49, 10.631], [6.322, 9.556, 6.124], [4.019, 7.942, 6.542], [8.679, 4.283, 8.397], [5.287, 5.741, 9.918], [9.624, 8.669, 10.059], [1.177, 5.092, 6.406], [6.14, 9.698, 7.742], [0.122, 8.522, 5.561], [3.736, 3.05, 16.018], [4.744, 5.787, 8.404], [5.435, 4.437, 5.788], [9.903, 0.354, 8.659], [2.328, 3.716, 15.471], [5.652, 0.36, 5.463], [0.051, 3.935, 6.184], [4.331, 4.519, 12.009], [9.838, 3.474, 7.579], [5.178, 3.114, 9.944], [8.956, 8.503, 7.597], [1.598, 10.461, 10.002], [9.243, 8.056, 11.483], [6.204, 2.302, 8.974], [4.578, 7.365, 7.978], [5.369, 8.294, 5.71], [9.338, 4.465, 5.23], [4.5, 10.19, 15.427], [8.583, 6.984, 5.319], [2.973, 9.179, 6.451], [0.77, 2.404, 10.261], [1.333, 9.26, 6.408], [5.412, 1.902, 7.625], [8.846, 9.111, 12.634], [9.041, 8.372, 5.976], [3.937, 10.268, 13.891], [1.845, 1.586, 6.307], [6.182, 8.867, 10.358], [5.596, 4.886, 7.351], [5.451, 4.375, 10.918], [5.794, 10.012, 9.296], [3.397, 1.702, 5.897], [2.624, 7.986, 14.004], [3.217, 5.222, 8.09], [0.969, 8.95, 7.965], [6.674, 5.241, 5.09], [6.543, 7.709, 23.484], [1.791, 4.268, 18.346], [10.499, 5.97, 23.857], [1.489, 9.318, 19.754], [8.12, 9.387, 18.479], [1.48, 6.123, 19.848], [2.441, 9.466, 23.904], [5.246, 9.458, 23.854], [2.76, 4.211, 22.08], [0.04, 4.222, 21.894], [4.167, 9.428, 20.217], [6.206, 7.546, 13.398], [2.442, 5.961, 23.898], [8.015, 0.712, 22.093], [6.541, 0.709, 23.48], [7.687, 9.463, 23.91], [1.502, 7.206, 15.45], [0.046, 0.713, 21.897], [6.905, 7.673, 18.142], [10.491, 2.474, 23.848], [2.765, 0.711, 22.089], [0.247, 8.834, 15.407], [5.296, 7.703, 21.895], [8.018, 7.716, 22.099], [3.052, 9.425, 18.374], [5.683, 0.829, 15.522], [7.893, 9.443, 16.408], [5.289, 4.208, 21.888], [2.435, 2.465, 23.899], [4.296, 0.62, 18.34], [5.642, 0.691, 19.813], [1.402, 2.398, 19.963], [0.342, 4.214, 19.784], [0.048, 7.727, 21.904], [2.131, 3.4, 13.901], [8.012, 4.217, 22.087], [3.88, 5.96, 22.371], [7.682, 2.463, 23.899], [9.13, 5.966, 22.383], [1.292, 4.215, 23.477], [2.932, 5.976, 18.403], [5.295, 0.705, 21.892], [4.205, 2.525, 20.207], [5.244, 5.954, 23.849], [5.552, 7.682, 19.784], [9.425, 9.528, 20.21], [0.257, 7.716, 19.811], [8.222, 5.942, 18.477], [5.24, 2.461, 23.846], [9.457, 7.702, 18.316], [9.453, 5.956, 20.259], [1.298, 7.716, 23.487], [1.292, 0.715, 23.482], [4.14, 5.943, 20.209], [3.881, 9.462, 22.376], [7.687, 5.959, 23.908], [9.125, 2.466, 22.374], [6.705, 9.386, 20.0], [10.497, 9.474, 23.868], [3.876, 2.462, 22.369], [9.414, 2.364, 20.203], [6.711, 2.505, 19.981], [1.29, 2.65, 16.248], [8.164, 2.486, 18.493], [7.728, 2.408, 16.418], [6.538, 4.21, 23.476], [0.297, 0.68, 19.754], [9.134, 9.466, 22.388], [2.766, 7.714, 22.092], [5.583, 4.253, 19.803], [5.19, 8.761, 15.766], [6.939, 4.2, 18.162], [5.84, 3.783, 16.152], [5.28, 7.587, 11.785], [0.074, 7.297, 11.991], [6.826, 7.472, 15.721], [3.31, 1.361, 11.437], [4.392, 4.418, 18.147], [1.84, 7.582, 17.507], [9.608, 0.711, 18.05], [2.959, 2.468, 18.314], [7.086, 0.686, 18.329], [7.535, 0.66, 15.839], [1.26, 10.283, 13.402], [8.058, 6.914, 11.272], [3.09, 10.13, 16.3], [6.733, 5.96, 19.976], [4.194, 7.69, 18.287], [9.296, 0.627, 14.843], [9.465, 4.203, 18.341], [1.478, 5.163, 11.897], [2.315, 3.238, 11.784], [10.024, 9.671, 13.869], [1.652, 0.59, 18.13], [0.615, 0.601, 16.148]]}, "structure_after_r2SCAN": {"cell_angstrom": [10.5, 10.5, 29.0], "elements": "O Si O O O O O O Si Si O O O Si O O O Si O O Si O O O Si Si O Si Si Si Si O O O O O O Si Si O Si O Si O O O O O Si Si O O O Si O O O Si O O Si O Si O O Si Si O O O O O Hf O O O Hf O O O O O O O O O Hf O Hf O O O O O O O Hf O O O O O Hf O Hf O O O Hf O Hf Hf Hf O O O Hf O Hf Hf O O O Hf Hf O Hf O Hf O O Hf O O O Hf O Hf Hf Hf O Hf O O Ce Ce O Ce O O O O Ce O Ga O O O O O O O O Ce Ga O Ce", "tags": "11000011000111110101000110110001100010001001010111000100100101010110100021211122221122221212212211122111121222221212111121122122212211111212211111111111111111111111111", "positions_angstrom": [[9.304, 4.889, 12.454], [0.805, 1.134, 9.212], [7.84, 9.416, 5.558], [8.157, 5.403, 7.347], [1.144, 0.239, 5.804], [3.814, 4.537, 5.545], [4.176, 10.174, 9.399], [6.558, 0.907, 9.677], [5.002, 1.686, 6.08], [2.759, 5.348, 6.508], [5.724, 2.92, 5.334], [8.129, 5.261, 16.308], [5.713, 5.267, 15.326], [2.844, 9.053, 13.172], [6.947, 4.528, 11.424], [2.694, 4.889, 15.924], [7.448, 3.324, 8.855], [8.37, 5.264, 11.205], [1.737, 1.59, 7.926], [0.523, 5.699, 14.282], [8.158, 5.497, 5.719], [0.932, 2.723, 5.606], [3.029, 6.828, 5.926], [9.114, 4.953, 9.795], [0.26, 5.615, 12.705], [9.995, 9.21, 8.61], [3.172, 8.962, 11.532], [3.082, 10.35, 10.586], [6.322, 9.556, 6.124], [4.019, 7.942, 6.542], [8.679, 4.283, 8.397], [5.287, 5.771, 9.917], [9.764, 8.576, 10.054], [1.177, 5.092, 6.406], [6.14, 9.698, 7.742], [0.122, 8.522, 5.561], [4.238, 2.703, 15.772], [4.744, 5.787, 8.404], [5.435, 4.437, 5.788], [9.903, 0.354, 8.659], [2.78, 3.316, 15.357], [5.652, 0.36, 5.463], [0.051, 3.935, 6.184], [4.298, 4.52, 11.976], [9.838, 3.474, 7.579], [5.15, 3.139, 9.92], [8.956, 8.503, 7.597], [1.603, 10.409, 9.972], [9.348, 7.953, 11.461], [6.193, 2.314, 8.972], [4.578, 7.365, 7.978], [5.369, 8.294, 5.71], [9.338, 4.465, 5.23], [4.821, 9.687, 15.221], [8.583, 6.984, 5.319], [2.973, 9.179, 6.451], [0.787, 2.34, 10.264], [1.333, 9.26, 6.408], [5.412, 1.902, 7.625], [9.0, 9.039, 12.594], [9.041, 8.372, 5.976], [4.354, 9.56, 13.614], [1.845, 1.586, 6.307], [6.209, 8.888, 10.365], [5.596, 4.886, 7.351], [5.422, 4.401, 10.896], [5.789, 10.02, 9.282], [3.397, 1.702, 5.897], [2.788, 7.539, 13.762], [3.217, 5.222, 8.09], [0.969, 8.95, 7.965], [6.674, 5.241, 5.09], [6.966, 7.127, 23.324], [2.256, 3.694, 18.224], [10.922, 5.389, 23.697], [1.903, 8.748, 19.587], [8.52, 8.81, 18.337], [1.886, 5.6, 19.605], [2.864, 8.885, 23.744], [5.669, 8.876, 23.693], [3.183, 3.629, 21.92], [0.463, 3.64, 21.734], [4.567, 8.866, 20.041], [6.495, 7.366, 13.366], [2.865, 5.379, 23.738], [8.438, 0.13, 21.933], [6.964, 0.128, 23.32], [8.11, 8.881, 23.75], [1.803, 6.774, 15.326], [0.469, 0.132, 21.737], [7.312, 7.114, 18.014], [10.915, 1.892, 23.688], [3.188, 0.13, 21.929], [0.538, 8.374, 15.302], [5.719, 7.122, 21.735], [8.441, 7.134, 21.939], [3.452, 8.86, 18.201], [6.049, 0.245, 15.232], [8.2, 8.895, 16.244], [5.712, 3.626, 21.728], [2.858, 1.884, 23.739], [4.729, 0.025, 18.125], [6.04, 0.108, 19.648], [1.83, 1.822, 19.777], [0.777, 3.642, 19.616], [0.471, 7.146, 21.744], [2.383, 3.155, 13.81], [8.435, 3.636, 21.927], [4.303, 5.379, 22.211], [8.106, 1.881, 23.739], [9.553, 5.384, 22.223], [1.715, 3.633, 23.317], [3.342, 5.433, 18.177], [5.718, 0.123, 21.732], [4.622, 1.943, 20.014], [5.668, 5.372, 23.689], [5.949, 7.105, 19.649], [9.835, 8.945, 20.024], [0.641, 7.157, 19.642], [8.601, 5.349, 18.35], [5.664, 1.88, 23.686], [9.851, 7.1, 18.106], [9.872, 5.388, 20.092], [1.721, 7.134, 23.327], [1.715, 0.133, 23.322], [4.551, 5.358, 20.052], [4.304, 8.88, 22.216], [8.111, 5.378, 23.748], [9.548, 1.885, 22.214], [7.119, 8.818, 19.852], [10.92, 8.892, 23.708], [4.299, 1.88, 22.209], [9.842, 1.799, 20.052], [7.126, 1.892, 19.864], [1.806, 2.185, 16.135], [8.562, 1.913, 18.389], [8.008, 1.915, 16.319], [6.961, 3.629, 23.316], [0.732, 0.122, 19.6], [9.557, 8.885, 22.228], [3.189, 7.132, 21.932], [5.97, 3.678, 19.668], [5.334, 8.258, 15.782], [7.362, 3.61, 18.122], [6.381, 3.534, 16.034], [5.435, 7.66, 11.873], [0.102, 7.132, 12.086], [7.034, 7.0, 15.668], [3.383, 1.143, 11.481], [4.844, 3.904, 17.965], [2.274, 7.167, 17.311], [10.027, 0.19, 17.896], [3.422, 1.904, 18.094], [7.491, 0.105, 18.151], [7.834, 0.159, 15.767], [1.537, 9.958, 13.462], [8.106, 6.888, 11.213], [3.369, 9.825, 15.993], [7.147, 5.399, 19.844], [4.603, 7.112, 18.153], [9.629, 0.228, 14.865], [9.889, 3.631, 18.179], [1.363, 4.903, 11.801], [2.42, 3.094, 11.69], [10.259, 9.288, 13.854], [2.071, 0.026, 17.972], [1.027, 0.171, 16.027]]}, "run_times": ["melt and quench of 2 cells with the learned potential PET-MAD, 64 runs (167 atoms): 2,063 to 5,001 s each on 4 vCPUs (AMD EPYC, Intel Xeon).", "r²SCAN relaxation, 128 runs (167 atoms): 434 to 13,799 s each on 16 vCPUs (AMD EPYC, Intel Xeon).", "HSE06 single point, 4 runs (167 atoms): 563 to 1,136 s each on 16 vCPUs (AMD EPYC, Intel Xeon)."]}